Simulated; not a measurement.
{"material": "amorphous SiO₂/largely crystalline HfO₂ with an oxide layer of 75% La and 25% Li", "family": "dipole layers between amorphous silica and largely crystalline hafnia", "design": {"dopant": "La", "codopant": "Li", "share": 25}, "added_cations_1e14_per_cm2": {"La": 5.44, "Li": 1.81}, "method": "Learned potentials made this structure. NEP89 quenched the two films, and PET-MAD relaxed them, and then, with every mass set to 25 u, melted the middle of the stack at 5000 K, held it at 3200 K for 4.5 ps, cooled it to 1400 K in 9 ps and then to 100 K, and relaxed it. r²SCAN at 500 eV (PAW, Γ point, dipole correction) then relaxed it for up to 12 steps, towards 0.12 eV/Å. Atoms tagged 0 stayed where the potentials put them, and those tagged 2 moved as one body. The undoped stacks' and crystalline oxides' values were calculated beforehand in the DFT code, with the same PAW files. A threshold shift is the vacuum step of a blank, which is the same stack with a layer of HfO₂, less this stack's.", "check_against_measurements": "This method missed its check: for six elements, differences between mean shifts were 0.32 V off, where 0.25 was allowed and predicting no change gives 0.44. That supports a large change's direction, and not its size. The other quantities are unchecked. No measured shift was compared for Li.", "limits": "There is no silicon channel, gate metal or fixed charge, and the layer was put at the interface by hand. The potentials have no explicit long-range electrostatics. PET-MAD's energies favour large dipoles more than r²SCAN's do, so it probably exaggerates differences between layers. The slab's free faces can set its gap. The melt's height is fixed by an assumed volume for each oxide, which the added thickness mostly repeats.", "note": "This is one small glass. Its step scatters from glass to glass by 0.6 to 1.2 V, depending on the layer, so only the mean of many is a prediction. A state's shares are as the DFT code divides it among the atoms, and another division would give other shares.", "zero_of_the_shifts": "The blank only adds HfO₂ to HfO₂, which should shift nothing, yet its vacuum step lies 0.26 ± 0.05 V from that of the stack with no layer, for an unknown cause. So the zero of these shifts is unsure by about that much, and those from the blank were mostly more negative than the measured ones.", "threshold_shift_of_all_cells_V": {"mean": -0.738, "standard_error": 0.068, "cells": 127, "mean_from_the_stack_with_no_layer": -0.471}, "r2SCAN": {"vacuum_step_hafnia_less_silica_eV": 0.092, "slab_gap_eV": 4.192, "highest_filled_state_shares": {"O": 0.95, "Si": 0.0, "Hf": 0.04, "La": 0.01, "Li": 0.0}, "lowest_empty_state_shares": {"O": 0.54, "Si": 0.21, "Hf": 0.01, "La": 0.25, "Li": 0.0}, "threshold_shift_V": -0.546, "largest_force_left_eV_per_angstrom": 0.064, "dopants": {"La": {"effective_coordination_number": 5.75, "oxygen_bond_angstrom": 2.443, "share_of_its_oxygens_on_Si": 0.54, "share_of_its_oxygens_on_Hf": 0.5}, "Li": {"effective_coordination_number": 3.82, "oxygen_bond_angstrom": 1.902, "share_of_its_oxygens_on_Si": 0.17, "share_of_its_oxygens_on_Hf": 0.83}}, "Si_O_Si_bridges": 42, "oxygens_on_one_Si": 12, "O_O_bonds": 0}, "structure_from_the_learned_potentials": {"cell_angstrom": [10.5, 10.5, 29.0], "elements": "O O Si Si Si O O O Si O O Si O O Si O Si O Si Si O O O O O Si O Si O O O O Si O Si Si O O Si O O O O Si O O O O O O Si O O Si O O O O O O Si O Si O Si Si O O O Si Si O O O O O O O Hf O O Hf O Hf O Hf Hf O Hf O Hf Hf O O Hf O O O Hf O O O O O O Hf O O Hf O O Hf O O Hf O Hf O Hf O Hf Hf Hf O Hf O Hf O O O Hf O O O O O O O O O Hf O O Hf La O O O La Li La O La La Li O La O O O O O", "tags": "111000111001100110111010000111100000001000100111101011110011111010111000221111211121221112211211222122211221112111112111122122111212121122111112111111111111111111", "positions_angstrom": [[4.062, 9.807, 10.532], [10.385, 1.285, 9.252], [1.544, 6.477, 11.178], [5.177, 0.056, 6.89], [10.236, 8.836, 7.276], [8.065, 0.122, 8.589], [4.148, 3.352, 11.442], [1.662, 10.348, 10.465], [9.249, 1.027, 12.29], [1.141, 4.42, 7.67], [4.697, 5.555, 5.71], [2.818, 3.81, 10.697], [9.282, 10.268, 11.143], [2.021, 5.082, 5.305], [1.091, 3.98, 6.103], [2.518, 7.767, 11.044], [6.211, 8.974, 12.376], [6.965, 6.523, 6.853], [9.425, 0.012, 9.53], [6.343, 5.207, 9.444], [1.105, 6.227, 9.588], [5.476, 10.496, 8.453], [7.599, 6.454, 9.216], [4.266, 1.364, 6.491], [8.49, 2.088, 6.86], [3.159, 6.142, 5.835], [2.283, 10.496, 5.52], [5.453, 10.448, 10.081], [2.12, 4.983, 11.636], [1.947, 2.496, 10.342], [5.256, 5.802, 10.471], [9.384, 10.019, 6.48], [2.674, 8.983, 6.033], [4.204, 9.258, 6.611], [2.622, 1.268, 6.503], [8.585, 3.684, 6.517], [8.774, 4.814, 7.697], [2.877, 6.382, 7.423], [1.483, 1.168, 9.538], [6.706, 0.15, 6.284], [2.934, 7.616, 5.152], [1.292, 8.655, 6.865], [7.775, 4.19, 20.313], [8.154, 0.487, 7.011], [1.854, 2.555, 5.925], [0.416, 6.899, 12.262], [3.119, 4.562, 9.305], [8.318, 0.783, 13.591], [7.264, 4.026, 10.039], [9.471, 7.399, 7.083], [5.326, 2.442, 12.063], [7.084, 4.106, 5.926], [9.12, 4.67, 12.001], [0.835, 1.87, 14.317], [6.546, 9.478, 10.818], [7.023, 5.987, 12.266], [10.009, 3.853, 5.67], [5.543, 4.683, 8.073], [5.128, 7.77, 12.239], [8.702, 2.191, 11.292], [8.013, 3.647, 11.451], [9.899, 5.482, 16.7], [2.711, 9.383, 11.286], [2.164, 1.002, 8.063], [5.455, 6.193, 12.087], [2.068, 5.464, 8.486], [2.233, 2.781, 14.146], [5.612, 1.368, 10.871], [4.482, 5.425, 13.121], [8.352, 6.4, 7.716], [6.032, 5.204, 6.6], [10.206, 9.215, 8.857], [9.387, 3.315, 22.204], [1.881, 10.176, 21.585], [2.039, 1.83, 20.028], [7.572, 8.976, 20.228], [7.679, 8.471, 12.89], [2.749, 8.384, 19.967], [3.323, 8.576, 22.034], [5.905, 0.441, 16.079], [5.091, 5.776, 20.944], [9.126, 9.856, 19.142], [9.965, 8.659, 23.849], [5.904, 3.775, 21.109], [1.912, 1.581, 23.51], [3.092, 1.539, 21.847], [5.048, 0.695, 17.925], [4.862, 6.19, 18.001], [3.284, 4.502, 14.387], [4.141, 3.358, 22.0], [8.698, 1.396, 21.999], [2.215, 10.39, 19.406], [7.337, 7.116, 15.976], [6.822, 4.732, 22.744], [6.008, 10.377, 20.883], [4.082, 2.264, 17.27], [9.778, 7.009, 21.963], [7.224, 7.722, 23.775], [5.949, 6.596, 22.823], [9.882, 7.838, 15.351], [9.892, 10.151, 21.709], [1.516, 3.531, 21.71], [1.992, 8.627, 23.664], [6.673, 1.917, 21.39], [8.516, 9.319, 17.354], [0.638, 6.902, 23.424], [1.735, 6.791, 21.725], [1.819, 3.931, 17.754], [6.209, 7.193, 19.672], [2.589, 5.055, 19.905], [1.904, 5.006, 23.733], [9.081, 7.232, 17.224], [10.234, 2.88, 15.021], [9.985, 7.833, 19.037], [7.924, 2.745, 18.947], [1.94, 6.952, 17.88], [8.731, 5.219, 21.965], [6.802, 0.878, 18.899], [0.96, 3.571, 19.587], [4.518, 4.614, 16.017], [1.101, 6.786, 19.73], [3.035, 5.152, 22.025], [0.523, 3.364, 23.404], [4.288, 0.657, 19.924], [8.394, 8.519, 22.37], [9.907, 1.399, 23.692], [3.666, 7.967, 17.646], [10.411, 5.215, 20.197], [8.983, 1.26, 20.035], [7.391, 10.312, 22.368], [3.835, 4.133, 18.015], [9.928, 5.19, 23.745], [9.824, 3.052, 18.503], [5.408, 8.367, 21.587], [7.448, 6.789, 21.358], [3.282, 10.046, 17.698], [3.953, 6.742, 23.085], [4.319, 10.5, 22.272], [5.246, 3.523, 19.272], [7.136, 3.487, 17.241], [6.528, 5.4, 16.66], [1.828, 5.698, 14.836], [5.341, 8.744, 18.703], [0.699, 10.249, 23.298], [1.466, 8.202, 14.51], [4.909, 2.109, 13.593], [3.458, 8.327, 15.715], [7.427, 4.625, 14.973], [8.712, 7.123, 11.376], [10.49, 3.485, 16.862], [9.637, 5.187, 14.415], [2.64, 9.627, 12.869], [7.607, 9.332, 15.125], [7.008, 2.419, 14.918], [1.31, 5.572, 16.775], [1.335, 0.49, 15.019], [3.745, 0.323, 14.724], [0.23, 1.436, 12.824], [0.482, 10.315, 18.65], [7.492, 6.335, 18.351], [5.675, 9.949, 13.517], [6.714, 3.254, 12.414]]}, "structure_after_r2SCAN": {"cell_angstrom": [10.5, 10.5, 29.0], "elements": "O O Si Si Si O O O Si O O Si O O Si O Si O Si Si O O O O O Si O Si O O O O Si O Si Si O O Si O O O O Si O O O O O O Si O O Si O O O O O O Si O Si O Si Si O O O Si Si O O O O O O O Hf O O Hf O Hf O Hf Hf O Hf O Hf Hf O O Hf O O O Hf O O O O O O Hf O O Hf O O Hf O O Hf O Hf O Hf O Hf Hf Hf O Hf O Hf O O O Hf O O O O O O O O O Hf O O Hf La O O O La Li La O La La Li O La O O O O O", "tags": "111000111001100110111010000111100000001000100111101011110011111010111000221111211121221112211211222122211221112111112111122122111212121122111112111111111111111111", "positions_angstrom": [[4.069, 9.794, 10.476], [10.396, 1.276, 9.236], [1.594, 6.446, 11.138], [5.177, 0.056, 6.89], [10.236, 8.836, 7.276], [8.065, 0.122, 8.589], [4.233, 3.333, 11.273], [1.662, 10.289, 10.417], [9.32, 0.974, 12.206], [1.141, 4.42, 7.67], [4.697, 5.555, 5.71], [2.851, 3.776, 10.633], [9.278, 10.205, 11.093], [2.021, 5.082, 5.305], [1.091, 3.98, 6.103], [2.567, 7.734, 11.031], [6.215, 8.981, 12.342], [6.965, 6.523, 6.853], [9.43, 0.012, 9.504], [6.369, 5.217, 9.421], [1.116, 6.244, 9.562], [5.476, 10.496, 8.453], [7.622, 6.462, 9.208], [4.266, 1.364, 6.491], [8.49, 2.088, 6.86], [3.159, 6.142, 5.835], [2.283, 10.496, 5.52], [5.474, 10.419, 10.07], [2.159, 4.947, 11.567], [1.974, 2.459, 10.332], [5.251, 5.846, 10.386], [9.384, 10.019, 6.48], [2.674, 8.983, 6.033], [4.204, 9.258, 6.611], [2.622, 1.268, 6.503], [8.585, 3.684, 6.517], [8.774, 4.814, 7.697], [2.877, 6.382, 7.423], [1.492, 1.138, 9.539], [6.706, 0.15, 6.284], [2.934, 7.616, 5.152], [1.292, 8.655, 6.865], [8.073, 3.974, 19.883], [8.154, 0.487, 7.011], [1.854, 2.555, 5.925], [0.466, 6.846, 12.217], [3.127, 4.537, 9.245], [8.426, 0.72, 13.516], [7.279, 3.984, 9.923], [9.471, 7.399, 7.083], [5.395, 2.472, 11.976], [7.084, 4.106, 5.926], [9.21, 4.675, 11.774], [0.947, 1.749, 14.133], [6.55, 9.405, 10.759], [7.089, 6.008, 12.07], [10.009, 3.853, 5.67], [5.543, 4.683, 8.073], [5.146, 7.758, 12.258], [8.763, 2.156, 11.228], [8.092, 3.635, 11.306], [10.191, 5.352, 16.445], [2.738, 9.363, 11.25], [2.164, 1.002, 8.063], [5.514, 6.206, 11.99], [2.068, 5.464, 8.486], [2.332, 2.644, 13.918], [5.679, 1.324, 10.864], [4.601, 5.329, 12.971], [8.352, 6.4, 7.716], [6.032, 5.204, 6.6], [10.206, 9.215, 8.857], [9.728, 3.085, 21.811], [2.222, 9.946, 21.192], [2.329, 1.636, 19.621], [7.965, 8.755, 19.858], [7.674, 8.474, 12.866], [3.101, 8.206, 19.543], [3.664, 8.346, 21.641], [6.114, 0.585, 15.941], [5.43, 5.508, 20.562], [9.565, 9.642, 18.85], [10.306, 8.429, 23.456], [6.231, 3.527, 20.717], [2.252, 1.351, 23.117], [3.433, 1.309, 21.454], [5.259, 1.135, 17.744], [5.186, 6.118, 17.797], [3.556, 4.265, 14.233], [4.481, 3.128, 21.607], [9.039, 1.166, 21.607], [2.546, 10.228, 19.028], [7.529, 7.123, 15.751], [7.163, 4.502, 22.352], [6.343, 10.139, 20.453], [4.139, 2.396, 16.666], [10.118, 6.779, 21.57], [7.565, 7.492, 23.382], [6.29, 6.366, 22.431], [10.171, 7.624, 15.06], [10.233, 9.92, 21.316], [1.857, 3.301, 21.318], [2.333, 8.397, 23.271], [7.032, 1.714, 21.031], [8.871, 9.206, 17.08], [0.979, 6.672, 23.031], [2.076, 6.561, 21.332], [2.062, 3.879, 17.395], [6.555, 7.001, 19.342], [2.938, 4.858, 19.522], [2.245, 4.776, 23.34], [9.366, 7.104, 16.894], [10.333, 2.778, 14.768], [10.364, 7.64, 18.685], [8.306, 2.539, 18.548], [2.37, 6.776, 17.508], [9.072, 4.989, 21.572], [7.077, 0.8, 18.577], [1.267, 3.362, 19.196], [4.856, 4.685, 15.756], [1.457, 6.572, 19.332], [3.376, 4.922, 21.632], [0.864, 3.134, 23.012], [4.593, 0.569, 19.646], [8.735, 8.289, 21.977], [10.248, 1.169, 23.299], [4.066, 7.924, 17.433], [10.75, 5.005, 19.817], [9.351, 1.048, 19.649], [7.732, 10.082, 21.975], [4.054, 4.188, 17.701], [10.269, 4.96, 23.352], [10.181, 2.811, 18.096], [5.749, 8.137, 21.194], [7.791, 6.562, 20.984], [3.74, 10.129, 17.393], [4.294, 6.512, 22.692], [4.66, 10.27, 21.879], [5.352, 3.135, 18.865], [7.34, 3.343, 16.959], [6.823, 5.34, 16.342], [2.096, 5.516, 14.599], [5.701, 8.62, 18.532], [1.04, 10.019, 22.905], [1.791, 8.059, 14.404], [4.948, 2.29, 13.526], [3.833, 8.324, 15.526], [7.761, 4.628, 14.722], [8.768, 7.223, 11.337], [10.756, 3.443, 16.514], [10.029, 5.105, 14.104], [2.699, 9.625, 12.817], [7.6, 9.351, 15.095], [7.212, 2.425, 14.706], [1.577, 5.471, 16.445], [1.428, 0.426, 14.927], [3.839, 0.414, 14.76], [0.339, 1.294, 12.649], [0.874, 10.082, 18.183], [7.835, 6.149, 18.023], [5.694, 10.053, 13.388], [6.796, 3.27, 12.28]]}, "run_times": ["melt and quench of 2 cells with the learned potential PET-MAD, 64 runs (162 atoms): 2,010 to 5,324 s each on 4 vCPUs (AMD EPYC, Intel Xeon).", "r²SCAN relaxation, 127 runs (162 atoms): 122 to 1,111 s each on 16 vCPUs (AMD EPYC, Intel Xeon).", "HSE06 single point, 4 runs (162 atoms): 418 to 564 s each on 16 vCPUs (AMD EPYC)."]}